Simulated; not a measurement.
{"material": "P2₁/m MoTe₂(001) on P4/nmm TaMoN(001)", "family": "joints between two conductors", "design": {"substrate": "TaMoN", "film": "MoTe2 P2_1/m", "fit": 1}, "method": "One abrupt interface between two stoichiometric slabs in vacuum, at 0 K, with the film strained to the substrate. Indices are on the axes of each space group's standard setting. Each crystal was relaxed beforehand in r²SCAN+rVV10 in VASP. The learned potential PET-MAD ranked its faces and endings, and with D3 chose the arrangement, and but for magnetic metals and some other magnets set the film's thinning and inner displacements and each slab's far face, which DFT holds as they are. r²SCAN+rVV10 in our DFT code (PAW, 480 eV, dipole correction) relaxed up to 6 Å on each side of the interface, and the same atoms of each slab alone, for up to three pairs of endings. The values are those of the pair with the highest work of separation less the cost of its two cuts, which is the potential's less what the bare slabs gain in DFT.", "check_against_measurements": {"summary": "The works were compared with published values for 30 pairs. The 6 pairs of solid elements, whose values rest on estimated surface energies, were 0.27 J/m² off (root mean square), but the 24 of a metal on a carbide, nitride or boride, mostly measured as liquid drops and then raised by 28% (the median by which the solid metals' calculated surface energies exceed their liquids' measured surface tensions), were 1.3 J/m² too high on average, and their differences hardly beat predicting none (1.15 against 1.26 J/m²). The work functions of 41 faces, nearly all of elements, were 0.31 eV off, and 0.11 eV too low on average. Works between other compounds, and the distance, are unchecked. About a fifth of the library was added after this comparison: most of its magnets, ordered alloys and semimetals, every crystal of over 24 atoms, and those with Pr, Nd or a noble gas.", "properties": {"work of separation": {"bar": "missed, with an error in a change of 1.18 J/m², against a bar of 0.45 and 1.44 for predicting no change", "least_change_taken_as_resolved": "1.45 J/m²"}, "contact potential": {"bar": "missed, with an error in a change of 0.41 eV, against a bar of 0.30 and 0.82 for predicting no change", "least_change_taken_as_resolved": "0.45 eV"}}}, "warnings": ["Nothing tests how far the two crystals would react in time, or whether this interface could be grown. Other faces, endings or oxygen contents can give very different values."], "caution": "Some of these results are doubtful; see the notes after them.", "substrate": {"formula": "TaMoN", "space_group": "P4/nmm", "lattice_lengths_A": [3.072, 3.072, 7.81], "face": "(001)", "cells_in_the_ending": 1, "outer_planes_before_relaxing": "N, Ta at 0.3 Å, Mo at 2.2 Å", "on_the_relaxed_bare_face": "each element's outermost atom lies at a depth of 0.0 Å for N, 0.4 Å for Ta and 2.2 Å for Mo", "bare_work_function_eV": 2.7}, "film": {"formula": "MoTe2", "space_group": "P2_1/m", "lattice_lengths_A": [6.331, 3.497, 14.167], "face": "(001)", "cells_in_the_ending": 1, "outer_planes_before_relaxing": "Te, Te at 0.6 Å, Mo₂ at 2.1 Å", "on_the_relaxed_bare_face": "each element's outermost atom lies at a depth of 0.0 Å for Te and 2.0 Å for Mo", "note": "The lattice lengths are the unstrained crystal's, and the bare levels the strained film's.", "bare_work_function_eV": 4.63}, "fit": "4 cells of MoTe₂(001) on 9 of TaMoN(001), with [010] along [120], in 84.9 Å² and 156 atoms; the film is strained by +0.7% and −4.8% in the plane and +3.3% along its normal", "values": {"work_of_separation_J_per_m2": 1.17, "shortest_distance_across_A": 2.86, "contact_potential_eV": 1.92}, "standard_errors": {"contact_potential_eV": 0.01}, "definitions": {"work_of_separation_J_per_m2": "The energy to part the interface into two relaxed slabs, with the film still strained.", "shortest_distance_across_A": "The shortest distance between an atom of the substrate and one of the film.", "contact_potential_eV": "The film's work function less the substrate's, on the bare faces that join.", "standard_errors": "Rough allowances for tied endings, a field in a slab, charge in r²SCAN's bands or a semimetal's gap on the k-mesh. They aren't statistical, and leave out the method's own error."}, "search": ["the learned potential PET-MAD, with D3's dispersion, relaxed 32 placings of 2 pairs of endings, and has a work of separation of 1.08 J/m² for this one", "TaMoN ends, before relaxing and in one cell of its face, in N, Ta at 0.3 Å, Mo at 2.2 Å", "MoTe₂ ends, before relaxing and in one cell of its face, in Te, Te at 0.6 Å, Mo₂ at 2.1 Å"], "other_endings": ["in the same DFT with MoTe₂ ending in another arrangement of the same planes, which ranks 0.00 J/m² behind: contact potential +1.91 eV and work of separation 1.16 J/m², with a bare work function of 4.61 eV for MoTe₂ and Te–Ta nearest across (its joined cell's furthest atom, of Te, moved 0.77 Å)", "another pair of endings ties with the first, in this ranking or in the potential's alone, so its values could have come first"], "bonding": "shortest distance across 2.86 Å (Te–Ta, the film's atom first); contacts within 1.17 times their covalent radii and 0.7 Å of both atoms' shortest: Te–Ta 9.4 per nm² at 2.86–3.47 Å", "structure": {"cell_A": [[3.072, 6.144, 0.0], [-12.288, 3.072, 0.0], [0.0, 0.0, 40.96]], "symbols": "N Ta Mo Mo Ta N N Ta Mo Mo Ta N N Ta Mo Mo Ta N N Ta Mo Mo Ta N N Ta Mo Mo Ta N N Ta Mo Mo Ta N N Ta Mo Mo Ta N N Ta Mo Mo Ta N N Ta Mo Mo Ta N N Ta Mo Mo Ta N N Ta Mo Mo Ta N N Ta Mo Mo Ta N N Ta Mo Mo Ta N N Ta Mo Mo Ta N N Ta Mo Mo Ta N N Ta Mo Mo Ta N N Ta Mo Mo Ta N N Ta Mo Mo Ta N Te Te Mo Mo Te Te Te Te Mo Mo Te Te Te Te Mo Mo Te Te Te Te Mo Mo Te Te Te Te Mo Mo Te Te Te Te Mo Mo Te Te Te Te Mo Mo Te Te Te Te Mo Mo Te Te", "substrate_atoms": 108, "positions_from_the_learned_potential_A": [[-9.22, 4.6, 6.71], [-7.68, 3.07, 7.07], [-9.22, 4.6, 8.9], [-7.69, 3.07, 10.39], [-9.22, 4.61, 12.22], [-7.68, 3.07, 12.56], [-9.22, 4.61, 14.48], [-7.68, 3.07, 14.82], [-9.22, 4.61, 16.65], [-7.69, 3.06, 18.14], [-9.2, 4.61, 20.0], [-7.69, 3.08, 20.31], [-9.22, 7.67, 6.71], [-7.68, 6.14, 7.07], [-9.22, 7.68, 8.9], [-7.69, 6.14, 10.39], [-9.22, 7.68, 12.22], [-7.68, 6.14, 12.56], [-9.22, 7.68, 14.48], [-7.68, 6.14, 14.82], [-9.22, 7.68, 16.65], [-7.68, 6.16, 18.13], [-9.23, 7.68, 20.07], [-7.68, 6.14, 20.29], [-6.15, 4.6, 6.71], [-4.61, 3.07, 7.07], [-6.15, 4.6, 8.9], [-4.61, 3.07, 10.39], [-6.14, 4.61, 12.22], [-4.61, 3.07, 12.56], [-6.14, 4.61, 14.48], [-4.61, 3.07, 14.82], [-6.15, 4.61, 16.65], [-4.61, 3.06, 18.13], [-6.17, 4.61, 19.99], [-4.61, 3.06, 20.26], [-6.15, 7.67, 6.71], [-4.61, 6.14, 7.07], [-6.15, 7.68, 8.9], [-4.61, 6.14, 10.39], [-6.14, 7.68, 12.22], [-4.61, 6.14, 12.56], [-6.14, 7.68, 14.48], [-4.61, 6.14, 14.82], [-6.15, 7.68, 16.65], [-4.61, 6.15, 18.13], [-6.15, 7.68, 20.1], [-4.64, 6.16, 20.28], [-3.08, 4.6, 6.71], [-1.54, 3.07, 7.07], [-3.08, 4.6, 8.9], [-1.54, 3.07, 10.39], [-3.07, 4.61, 12.22], [-1.54, 3.07, 12.56], [-3.07, 4.61, 14.48], [-1.54, 3.07, 14.82], [-3.07, 4.61, 16.65], [-1.54, 3.07, 18.16], [-3.11, 4.61, 20.05], [-1.53, 3.07, 20.33], [-3.08, 7.67, 6.71], [-1.54, 6.14, 7.07], [-3.08, 7.68, 8.9], [-1.54, 6.14, 10.39], [-3.07, 7.68, 12.22], [-1.54, 6.14, 12.56], [-3.07, 7.68, 14.48], [-1.54, 6.14, 14.82], [-3.08, 7.68, 16.65], [-1.54, 6.14, 18.15], [-6.13, 1.54, 20.08], [-1.53, 6.14, 20.32], [-0.0, 1.53, 6.71], [-10.75, 3.07, 7.07], [-0.0, 1.53, 8.9], [-10.76, 3.07, 10.39], [0.0, 1.54, 12.22], [-10.75, 3.07, 12.56], [0.0, 1.54, 14.48], [-10.75, 3.07, 14.82], [-0.01, 1.54, 16.65], [-10.76, 3.07, 18.14], [0.03, 1.54, 20.05], [-10.73, 3.07, 20.29], [-0.0, 4.6, 6.71], [-10.75, 6.14, 7.07], [-0.0, 4.6, 8.9], [1.53, 3.07, 10.39], [0.0, 4.61, 12.22], [-10.75, 6.14, 12.56], [0.0, 4.61, 14.48], [-10.75, 6.14, 14.82], [-0.01, 4.61, 16.65], [1.52, 3.08, 18.13], [-0.04, 4.62, 20.08], [1.53, 3.08, 20.27], [-3.08, 1.53, 6.71], [1.53, 6.14, 7.07], [-3.08, 1.53, 8.9], [1.53, 6.14, 10.39], [-3.07, 1.54, 12.22], [1.54, 6.14, 12.56], [-3.07, 1.54, 14.48], [1.54, 6.14, 14.82], [-3.07, 1.53, 16.65], [1.53, 6.15, 18.16], [-3.04, 1.54, 20.08], [1.52, 6.15, 20.32], [-9.08, 3.42, 34.25], [-0.24, 0.34, 33.72], [-7.37, 8.32, 32.28], [-0.81, 2.57, 32.09], [-11.02, 4.4, 30.67], [-6.01, 7.47, 30.11], [-8.07, 8.7, 27.05], [-7.67, 2.53, 26.44], [-9.8, 3.7, 25.02], [-0.32, 0.22, 24.91], [-6.13, 7.68, 23.36], [-11.29, 4.68, 23.03], [-0.63, 6.49, 34.25], [-4.08, 6.48, 33.72], [-1.99, 5.24, 32.28], [-7.72, 2.57, 32.09], [-2.57, 7.48, 30.67], [-0.64, 4.39, 30.11], [-2.7, 5.61, 27.05], [0.73, 5.6, 26.57], [-1.35, 6.79, 25.04], [-4.12, 6.37, 24.88], [-0.68, 4.64, 23.41], [-5.85, 1.61, 23.01], [-7.54, 6.49, 34.25], [1.3, 3.41, 33.72], [-8.91, 5.24, 32.28], [0.72, 5.64, 32.09], [-9.49, 7.48, 30.67], [-7.55, 4.39, 30.11], [-9.55, 5.57, 26.98], [-6.13, 5.61, 26.57], [-8.15, 6.9, 25.07], [1.36, 3.48, 24.9], [-7.68, 4.65, 23.48], [-9.52, 7.67, 22.94], [-2.17, 3.42, 34.25], [-5.61, 3.41, 33.72], [-3.53, 2.17, 32.28], [-6.19, 5.64, 32.09], [-4.11, 4.4, 30.67], [-2.17, 1.32, 30.11], [-4.2, 2.53, 26.98], [-0.73, 2.52, 26.49], [-2.77, 3.81, 25.05], [-5.54, 3.5, 24.89], [-2.37, 1.54, 23.43], [-4.1, 4.61, 22.92]], "relaxed_positions_A": [[-9.22, 4.6, 6.71], [-7.68, 3.07, 7.07], [-9.22, 4.6, 8.9], [-7.69, 3.07, 10.39], [-9.22, 4.61, 12.22], [-7.68, 3.07, 12.56], [-9.22, 4.61, 14.48], [-7.68, 3.07, 14.82], [-9.22, 4.61, 16.66], [-7.68, 3.07, 18.15], [-9.18, 4.61, 20.03], [-7.67, 3.07, 20.3], [-9.22, 7.67, 6.71], [-7.68, 6.14, 7.07], [-9.22, 7.68, 8.9], [-7.69, 6.14, 10.39], [-9.22, 7.68, 12.22], [-7.68, 6.14, 12.56], [-9.22, 7.68, 14.48], [-7.68, 6.14, 14.82], [-9.21, 7.69, 16.66], [-7.68, 6.15, 18.15], [-9.23, 7.68, 20.03], [-7.68, 6.15, 20.29], [-6.15, 4.6, 6.71], [-4.61, 3.07, 7.07], [-6.15, 4.6, 8.9], [-4.61, 3.07, 10.39], [-6.14, 4.61, 12.22], [-4.61, 3.07, 12.56], [-6.14, 4.61, 14.48], [-4.61, 3.07, 14.82], [-6.14, 4.61, 16.66], [-4.61, 3.07, 18.14], [-6.16, 4.62, 20.01], [-4.62, 3.06, 20.25], [-6.15, 7.67, 6.71], [-4.61, 6.14, 7.07], [-6.15, 7.68, 8.9], [-4.61, 6.14, 10.39], [-6.14, 7.68, 12.22], [-4.61, 6.14, 12.56], [-6.14, 7.68, 14.48], [-4.61, 6.14, 14.82], [-6.14, 7.68, 16.66], [-4.61, 6.15, 18.14], [-6.15, 7.68, 20.09], [-4.62, 6.16, 20.27], [-3.08, 4.6, 6.71], [-1.54, 3.07, 7.07], [-3.08, 4.6, 8.9], [-1.54, 3.07, 10.39], [-3.07, 4.61, 12.22], [-1.54, 3.07, 12.56], [-3.07, 4.61, 14.48], [-1.54, 3.07, 14.82], [-3.06, 4.61, 16.66], [-1.53, 3.07, 18.16], [-3.11, 4.61, 20.04], [-1.54, 3.08, 20.32], [-3.08, 7.67, 6.71], [-1.54, 6.14, 7.07], [-3.08, 7.68, 8.9], [-1.54, 6.14, 10.39], [-3.07, 7.68, 12.22], [-1.54, 6.14, 12.56], [-3.07, 7.68, 14.48], [-1.54, 6.14, 14.82], [-3.07, 7.68, 16.66], [-1.53, 6.15, 18.16], [-6.12, 1.54, 20.05], [-1.54, 6.16, 20.3], [-0.0, 1.53, 6.71], [-10.75, 3.07, 7.07], [-0.0, 1.53, 8.9], [-10.76, 3.07, 10.39], [0.0, 1.54, 12.22], [-10.75, 3.07, 12.56], [0.0, 1.54, 14.48], [-10.75, 3.07, 14.82], [-0.01, 1.54, 16.66], [-10.75, 3.07, 18.15], [0.05, 1.55, 20.06], [-10.73, 3.07, 20.28], [-0.0, 4.6, 6.71], [-10.75, 6.14, 7.07], [-0.0, 4.6, 8.9], [1.53, 3.07, 10.39], [0.0, 4.61, 12.22], [-10.75, 6.14, 12.56], [0.0, 4.61, 14.48], [-10.75, 6.14, 14.82], [0.0, 4.61, 16.66], [1.53, 3.08, 18.14], [-0.06, 4.62, 20.09], [1.54, 3.09, 20.26], [-3.08, 1.53, 6.71], [1.53, 6.14, 7.07], [-3.08, 1.53, 8.9], [1.53, 6.14, 10.39], [-3.07, 1.54, 12.22], [1.54, 6.14, 12.56], [-3.07, 1.54, 14.48], [1.54, 6.14, 14.82], [-3.07, 1.54, 16.66], [1.53, 6.15, 18.16], [-3.01, 1.54, 20.1], [1.54, 6.15, 20.3], [-8.81, 3.21, 34.24], [0.03, 0.13, 33.7], [-7.1, 8.11, 32.27], [-0.54, 2.36, 32.07], [-10.75, 4.2, 30.65], [-5.74, 7.26, 30.1], [-8.11, 8.62, 27.0], [-7.7, 2.48, 26.33], [-9.86, 3.62, 24.95], [-0.31, 0.17, 24.83], [-6.15, 7.6, 23.29], [-11.31, 4.63, 22.95], [-0.36, 6.29, 34.24], [-3.81, 6.28, 33.7], [-1.73, 5.04, 32.27], [-7.46, 2.36, 32.07], [-2.31, 7.27, 30.65], [-0.37, 4.19, 30.1], [-2.75, 5.52, 26.99], [0.69, 5.56, 26.47], [-1.42, 6.7, 24.98], [-4.13, 6.3, 24.8], [-0.69, 4.58, 23.34], [-5.88, 1.56, 22.95], [-7.28, 6.29, 34.24], [1.57, 3.2, 33.7], [-8.64, 5.04, 32.27], [0.99, 5.43, 32.07], [-9.22, 7.27, 30.65], [-7.28, 4.19, 30.1], [-9.59, 5.51, 26.91], [-6.18, 5.58, 26.48], [-8.21, 6.85, 24.99], [1.36, 3.44, 24.82], [-7.72, 4.59, 23.4], [-9.55, 7.64, 22.87], [-1.9, 3.21, 34.24], [-5.34, 3.2, 33.7], [-3.26, 1.97, 32.27], [-5.92, 5.43, 32.07], [-3.84, 4.2, 30.65], [-1.9, 1.11, 30.1], [-4.23, 2.47, 26.9], [-0.78, 2.49, 26.38], [-2.83, 3.76, 24.97], [-5.55, 3.48, 24.79], [-2.39, 1.47, 23.37], [-4.13, 4.58, 22.82]], "largest_force_eV_per_A": 0.03}, "notes_on_the_results": {"warnings": ["MoTe₂ has few states at its Fermi level, which its faces, strain or doping can therefore move, and it's calculated without spin–orbit coupling."]}, "run_times": ["structure search with the learned potential PET-MAD and D3 (156 atoms): 147 s on 16 vCPUs (AMD EPYC).", "r²SCAN+rVV10 relaxation of a slab in our DFT code, 5 runs (48 to 156 atoms): 85 to 838 s each on 16 vCPUs (AMD EPYC, Intel Xeon).", "r²SCAN+rVV10 single point of a slab in our DFT code, 2 runs (156 atoms): 346 to 589 s each on 60 vCPUs (AMD EPYC, Intel Xeon).", "r²SCAN+rVV10 single point of a slab in our DFT code, 3 runs (48 to 108 atoms): 98 to 388 s each on 16 vCPUs (Intel Xeon)."]}